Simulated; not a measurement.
{"formula": "B6P", "space_group": "R-3m", "property": "point defect", "of": {"defect": "N on P's site"}, "method": {"name": "HSE06 supercell at one k-point, with the atoms held where r²SCAN left them after a search in PBEsol, and corrected for its size", "program": "VASP 6.6.1, with our DFT code for the band gap and the permittivities, our DFT code for the step to the valence-band top, and pydefect 0.10.1 for the correction", "known_error": "This sort of defect wasn't checked systematically, but donors' levels deeper than 0.1 eV were 0.3 eV from measured ones on average, and anion vacancies' 0.5 eV. Any check of this hybrid's levels against measurement, here or in the notes, used r²SCAN's step from the supercell's highest filled level to the valence-band top. None was repeated with the hybrid's own step, which is used here. That step is calculated in our DFT code, and is taken to be the same in VASP."}, "notes": ["Charges from +2 to −2 were calculated, in a supercell of 112 atoms whose images lie 10.5 Å apart. There, at one mean-value k-point, away from Γ, VASP relaxed 16 defect structures with PBEsol, and then, with r²SCAN, the best at each charge that the defect held. A relaxation stops, often at its first step in the second functional, once it is predicted to gain under 4 meV more in the first or 8 meV in the second, and that gain is counted. One that runs out of steps may have up to 50 meV left. The size correction (after Kumagai and Oba) uses a static permittivity of 7.5 to 7.7 by axis.", "An electron that might trap itself beside it wasn't sought. Only the nearest neighbours are listed, so longer bonds may be left out.", "The remaining notes are on the crystal's structure and ground state.", "The gap in r²SCAN is typically 20 to 30% too narrow, by our tests."], "caution": "Some of these results are doubtful; see the notes after them.", "values": {"host_band_gap_eV": 3.22, "stable_charges": [0, -1, -2], "transition_levels": [{"charges": "0/-1", "above_valence_band_eV": 2.19, "below_conduction_band_eV": 1.03}, {"charges": "-1/-2", "above_valence_band_eV": 3.08, "below_conduction_band_eV": 0.13}]}, "structure": {"cell": {"a": 5.98, "c": 11.829}, "sites": [["B", "18h", 0.1046, 0.8954, 0.3826], ["B", "18h", 0.1555, 0.8445, 0.5284], ["P", "6c", 0, 0, 0.0949]], "relaxed_in": "r²SCAN", "starting_structure": "a calculated one from the Materials Project"}, "ground_state": {"method": "r²SCAN", "program": "our DFT code", "energy_above_hull_meV_per_atom": 0, "magnetic_order": "none"}, "notes_on_the_results": {"notes": ["VASP then ran HSE06 on three of the defect's structures and on the perfect cell, with the atoms held. Those are the states that were stable in r²SCAN or might become so, and the hybrid hasn't tested any other charge. The valence-band top is the perfect cell's highest level, moved by HSE06's own step from its k-point to the true top, and the gap of 3.2 eV is HSE06's by our DFT code. The step from the perfect cell's highest filled level to the valence-band top is 0.47 eV, by two HSE06 runs in our DFT code on r²SCAN's structures: the perfect supercell at its one k-point, and the crystal's own cell on a k-mesh. Having only one k-point shifts that level, usually downwards through the exact exchange, and counting the step from it cancels that error.", "As the Fermi level rises through the gap, the defect's charge goes from 0 to −1, then −2. (0/−1) lies 2.19 eV above the valence-band top and 1.03 eV below the conduction-band bottom. (−1/−2) lies 3.08 eV above the valence-band top and 0.13 eV below the conduction-band bottom. No positive state was found to be stable in the gap.", "Counting from the valence-band top, the study from r²SCAN's energies, in the same gap, has (0/−1) at 2.15 eV; (−1/−2) at 3.15 eV.", "At a charge of 0, it has 3 B at 1.72 Å and 1 P at 2.05 Å, where P had 3 B at 1.91 Å and 1 P at 2.24 Å. At a charge of −1, with one unpaired electron and 74% of the atoms' spin on one P and one N, it has 3 B at 1.59 Å, where P had 3 B at 1.91 Å and 1 P at 2.24 Å (of which 1 P is now 2.76 Å away), and lies 0.4 Å off the site. At a charge of −2, it has 3 B at 1.55 Å, where P had 3 B at 1.91 Å and 1 P at 2.24 Å (of which 1 P is now 2.93 Å away), and lies 0.6 Å off the site.", "That near the conduction-band bottom, and at so high a charge, (−1/−2) may not lie in the gap at all, given the error of the correction for the cell's size.", "HSE06 often makes so wide a gap too narrow, by a few tenths of an eV or, in the widest, by over 2 eV, so levels may lie further from one edge or both than is given, and one just inside the true gap may be missed."]}, "run_times": {"this_property": ["Our DFT code, r²SCAN single point (14 atoms, 80 k-points): 5 s on 4 vCPUs (Intel Xeon 6975P-C).", "Our DFT code, HSE06 single point with band energies (14 atoms, 80 k-points, bands at 4 k-points): 27 s on 16 vCPUs (AMD EPYC).", "Our DFT code, r²SCAN single point with band energies (14 atoms, 175 k-points, bands at 4 k-points): 13 s on 4 vCPUs (AMD EPYC 7571).", "Our DFT code, r²SCAN DFPT Γ-point phonons, permittivity and Born charges with their ground state (14 atoms, 5×5×5 k-mesh, further k-points of its own for the field's response): 17 s on 16 vCPUs (AMD EPYC).", "pydefect, finite-size charge corrections, 17 runs: 2 to 3 s each on 4 vCPUs (AMD EPYC), summing to 45 s.", "Our DFT code, HSE06 single point of the perfect supercell for the step to the valence-band top (112 atoms, 1 k-point): 18 s on 16 vCPUs (Intel Xeon).", "Our DFT code, HSE06 single point with band edges for the step to the valence-band top (14 atoms, 216 k-points): 16 s on 16 vCPUs (Intel Xeon).", "Its runs, timed or not, include those on the perfect crystal, and the semilocal search for the defect's structures."]}}